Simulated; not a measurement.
{"formula": "Li5PaO5", "space_group": "C2/m", "property": "spin–orbit splittings at the band edges", "method": {"name": "r²SCAN with spin–orbit coupling", "program": "dft", "known_error": "In our tests on 11 semiconductors with no atom heavier than tellurium, r²SCAN's split-off energies were typically 5% under the measured ones (in Carrier and Wei, arXiv:cond-mat/0403409), while its gaps are usually too narrow, and its spin splittings have had only one test against measurement (Sakano et al., arXiv:1205.3005)."}, "notes": ["The bands, and so the gap, were made self-consistent with spin–orbit coupling, with no atom moved.", "The crystal has an inversion, which with time reversal keeps every level twofold, so no band's spins are split.", "Coordinates of k are in the reciprocal axes of the conventional cell.", "The remaining notes are on the crystal's structure and ground state.", "Few compounds of Pa have been made, so a missing competing phase is likelier than usual.", "Where empty 5f levels set the gap, that in r²SCAN can be far narrower than a hybrid functional's, and we haven't tested it against measurement.", "With spin–orbit coupling a gap in r²SCAN is usually too narrow, so it needn't be nearer the real one than the gap without."], "values": {"r²SCAN_gap_without_the_coupling_eV": 3.54, "r²SCAN_gap_with_the_coupling_eV": 3.26, "valence_top_at": "Γ", "conduction_bottom_at": "near k = (0, 0.58, 0)", "valence_spin_splitting_meV": 0, "valence_spin_splitting_coefficient_α_eV_Å": 0, "conduction_spin_splitting_meV": 0, "conduction_spin_splitting_coefficient_α_eV_Å": 0}, "structure": {"cell": {"a": 10.162, "b": 4.373, "c": 6.1, "beta": 111.26}, "sites": [["Li", "2a", 0, 0, 0], ["Li", "4i", 0.2792, 0, 0.1528], ["Li", "4i", 0.3093, 0, 0.642], ["Pa", "2c", 0, 0, 0.5], ["O", "2d", 0, 0.5, 0.5], ["O", "4i", 0.1483, 0, 0.3153], ["O", "4i", 0.1739, 0, 0.8235]], "relaxed_in": "r²SCAN", "starting_structure": "a calculated one from the Alexandria database"}, "ground_state": {"method": "r²SCAN", "program": "dft", "energy_above_hull_meV_per_atom": 19, "magnetic_order": "none"}, "notes_on_the_results": {"notes": ["Without the coupling, the valence edge at the zone-boundary point k = (1, 0, −0.5) has three levels within 415 meV. With it, the second pair of levels there lies 218 meV lower than the first, and the third 1.30 eV lower. The closest fit to one threefold level has a split-off energy of 1.15 eV. That doesn't count as a value, since levels so far apart may be unrelated, and fit by chance.", "Without the coupling, the conduction edge isn't a threefold level that lies clear of the other bands, so it gets no split-off energy."]}, "run_times": {"this_property": ["r²SCAN+SOC single point with band energies (11 atoms, 72 k-points, with a search for the band edges over many further k-points): 8 s on 16 vCPUs (Intel Xeon)."]}}